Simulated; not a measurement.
{"formula": "RhPTe", "space_group": "Pbca", "property": "spin–orbit splittings at the band edges", "method": {"name": "r²SCAN with spin–orbit coupling", "program": "dft", "known_error": "In our tests on 11 semiconductors with no atom heavier than tellurium, r²SCAN's split-off energies were typically 5% under the measured ones (in Carrier and Wei, arXiv:cond-mat/0403409), while its gaps are usually too narrow, and its spin splittings have had only one test against measurement (Sakano et al., arXiv:1205.3005)."}, "notes": ["The bands, and so the gap, were made self-consistent with spin–orbit coupling, with no atom moved.", "The crystal has an inversion, which with time reversal keeps every level twofold, so no band's spins are split.", "Coordinates of k are in the reciprocal axes of the conventional cell."], "caution": "The crystal's structure or ground state is in some doubt; see the notes after the results.", "values": {"r²SCAN_gap_without_the_coupling_eV": 0.75, "r²SCAN_gap_with_the_coupling_eV": 0.74, "valence_top_at": "near k = (0, 0.35, 0.21)", "conduction_bottom_at": "Γ", "valence_spin_splitting_meV": 0, "valence_spin_splitting_coefficient_α_eV_Å": 0, "conduction_spin_splitting_meV": 0, "conduction_spin_splitting_coefficient_α_eV_Å": 0}, "structure": {"cell": {"a": 6.067, "b": 6.173, "c": 12.196}, "sites": [["Rh", "8c", 0.0211, 0.1771, 0.1145], ["P", "8c", 0.1272, 0.6769, 0.5632], ["Te", "8c", 0.1165, 0.0725, 0.3258]], "relaxed_in": "r²SCAN", "starting_structure": "a calculated one from the Alexandria database"}, "ground_state": {"method": "r²SCAN", "program": "dft", "energy_above_hull_meV_per_atom": 0, "magnetic_order": "none"}, "notes_on_the_results": {"notes": ["Without the coupling, neither edge is a threefold level that lies clear of the other bands, so no split-off energy is given.", "The remaining notes are on the crystal's structure and ground state.", "Learned potentials relaxed some other structures of this formula and put them higher, and DFT didn't calculate them, so one may still be lower.", "Without spin–orbit coupling, a narrow gap in r²SCAN of a compound of Sb, Te, Hg or Tl can be too wide as well as too narrow."]}, "run_times": {"this_property": ["r²SCAN+SOC single point with band energies (24 atoms, 48 k-points, with a search for the band edges over many further k-points): 31 s on 16 vCPUs (AMD EPYC)."]}}